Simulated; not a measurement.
{"material": "amorphous B₀.₈Ti₀.₂O₁.₁₆N₀.₂₉ on GaN", "family": "amorphous insulators on GaN and silicon carbide", "design": {"channel": "GaN", "host": "B", "guest": "Ti", "share": 0.2, "nitrogen": 0.2}, "what": "one periodic stack of amorphous B₀.₈Ti₀.₂O₁.₁₆N₀.₂₉ and GaN(0001), with two interfaces", "formula": "Ga120Ti11B44H18N138O70", "method": "Quenched from the melt with the learned potential PET-MAD, and partly relaxed in r²SCAN with the channel's inner planes held. The barriers use this stack's line-up, HSE06 edges for the channel, and dielectric-dependent PBE0 edges for the vibrating glass. The channel is two mirrored halves, whose backs are capped with hydrogen and face each other across a gap.", "check_against_measurements": {"summary": "Barriers for holes were compared with 18 photoemission values from three groups, mostly of simple oxides on GaN. A change of insulator within one group's values was 0.63 eV off, against 1.03 eV for predicting no change, but among the metal oxides alone it was hardly better than predicting no change. Barriers for electrons failed the same check (1.6 eV off, no better than no change), and oxynitrides, the interface's own dipole and the other properties are unchecked.", "properties": {"barrier for holes": {"bar": "missed, with an error in a change of 0.63 eV, where 0.5 was allowed and predicting no change gives 1.03", "least_change_taken_as_resolved": "0.65 eV"}}, "failed": {"barrier for electrons": "an error in a change of 1.63 eV, against a bar of 0.50 and 1.60 for predicting no change"}}, "known_limit": "Against 12 measured cases on GaN and SiC, ten of this method's conduction edges were within about 0.8 eV, as often high as low. MgO's was about 3 eV too low, and that of an oxide of Al and Ti 1.5 eV too high. So a change in the barrier for electrons between insulators was no better than predicting none.", "caveats": ["By our own rule, a cell is partly crystallised if its cations' strongest Bragg peak is over half a perfect crystal's. Glassy ones have 0.15 to 0.4 of it, and some lie between.", "The hybrid's gaps of these glasses can miss those of real films by about 2 eV either way. Silica's is 9.9 eV against a measured 8.9 (Afanas'ev and Stesmans, 2000), and MgO's barriers on GaN are 2.3 eV for holes and 0.1 for electrons, against a measured 1.2 and 2.8 (Supardan and colleagues, 2019)."], "quench_ps": 13.8, "partly_crystallised": false, "strongest_bragg_peak_of_the_cations": 0.161, "barriers_ev": {"electrons": 2.556, "holes": 0.212}, "r2scan_gap_at_one_k_point_ev": 0.013, "largest_force_left_ev_angstrom": 0.632, "structure_from_learned_potential": {"lattice_angstrom": [[9.567, 5.524, 0.0], [-9.567, 5.524, 0.0], [0.0, 0.0, 48.217]], "sites_fractional": [["Ga", 0.0003, 0.4975, 0.5817], ["Ga", 0.1702, 0.8401, 0.5808], ["Ga", 0.9911, 0.9959, 0.5806], ["Ga", 0.1614, 0.3276, 0.5744], ["Ga", 0.3277, 0.6647, 0.5748], ["Ga", 0.3358, 0.1738, 0.5821], ["Ga", 0.5046, 0.4987, 0.5787], ["Ga", 0.6604, 0.8346, 0.5851], ["Ga", 0.504, 0.002, 0.5826], ["Ga", 0.6601, 0.3211, 0.5808], ["Ga", 0.8236, 0.6545, 0.5821], ["Ga", 0.8311, 0.1641, 0.5807], ["N", 0.1637, 0.6691, 0.5681], ["N", 0.3382, 0.0076, 0.5692], ["N", 0.1617, 0.1606, 0.5677], ["N", 0.332, 0.4972, 0.5699], ["N", 0.4966, 0.8302, 0.5692], ["N", 0.5006, 0.3333, 0.5667], ["N", 0.665, 0.6724, 0.5698], ["N", 0.8235, 0.9931, 0.5686], ["N", 0.6683, 0.1624, 0.567], ["N", 0.8315, 0.492, 0.5692], ["N", 0.9937, 0.8271, 0.5705], ["N", 0.9979, 0.3318, 0.567], ["Ga", 0.1644, 0.667, 0.5268], ["Ga", 0.3351, 0.0018, 0.5282], ["Ga", 0.1665, 0.1639, 0.5268], ["Ga", 0.3344, 0.4997, 0.5261], ["Ga", 0.5026, 0.8358, 0.5275], ["Ga", 0.5003, 0.3321, 0.5269], ["Ga", 0.6677, 0.6693, 0.5281], ["Ga", 0.8314, 0.9989, 0.5279], ["Ga", 0.667, 0.1664, 0.5272], ["Ga", 0.8326, 0.4984, 0.5281], ["Ga", 0.9988, 0.8321, 0.5283], ["Ga", 0.9975, 0.3329, 0.5266], ["N", 0.0, 0.5, 0.5148], ["N", 0.1667, 0.8333, 0.5148], ["N", 0.0, 0.0, 0.5148], ["N", 0.1667, 0.3333, 0.5148], ["N", 0.3333, 0.6667, 0.5148], ["N", 0.3333, 0.1667, 0.5148], ["N", 0.5, 0.5, 0.5148], ["N", 0.6667, 0.8333, 0.5148], ["N", 0.5, 0.0, 0.5148], ["N", 0.6667, 0.3333, 0.5148], ["N", 0.8333, 0.6667, 0.5148], ["N", 0.8333, 0.1667, 0.5148], ["Ga", 0.0, 0.5, 0.4742], ["Ga", 0.1667, 0.8333, 0.4742], ["Ga", 0.0, 0.0, 0.4742], ["Ga", 0.1667, 0.3333, 0.4742], ["Ga", 0.3333, 0.6667, 0.4742], ["Ga", 0.3333, 0.1667, 0.4742], ["Ga", 0.5, 0.5, 0.4742], ["Ga", 0.6667, 0.8333, 0.4742], ["Ga", 0.5, 0.0, 0.4742], ["Ga", 0.6667, 0.3333, 0.4742], ["Ga", 0.8333, 0.6667, 0.4742], ["Ga", 0.8333, 0.1667, 0.4742], ["N", 0.1667, 0.6667, 0.4609], ["N", 0.3333, 1.0, 0.4609], ["N", 0.1667, 0.1667, 0.4609], ["N", 0.3333, 0.5, 0.4609], ["N", 0.5, 0.8333, 0.4609], ["N", 0.5, 0.3333, 0.4609], ["N", 0.6667, 0.6667, 0.4609], ["N", 0.8333, 1.0, 0.4609], ["N", 0.6667, 0.1667, 0.4609], ["N", 0.8333, 0.5, 0.4609], ["N", 0.0, 0.8333, 0.4609], ["N", 1.0, 0.3333, 0.4609], ["Ga", 0.1667, 0.6667, 0.4203], ["Ga", 0.3333, 1.0, 0.4203], ["Ga", 0.1667, 0.1667, 0.4203], ["Ga", 0.3333, 0.5, 0.4203], ["Ga", 0.5, 0.8333, 0.4203], ["Ga", 0.5, 0.3333, 0.4203], ["Ga", 0.6667, 0.6667, 0.4203], ["Ga", 0.8333, 1.0, 0.4203], ["Ga", 0.6667, 0.1667, 0.4203], ["Ga", 0.8333, 0.5, 0.4203], ["Ga", 0.0, 0.8333, 0.4203], ["Ga", 1.0, 0.3333, 0.4203], ["N", 0.0, 0.5, 0.407], ["N", 0.1667, 0.8333, 0.407], ["N", 0.0, 0.0, 0.407], ["N", 0.1667, 0.3333, 0.407], ["N", 0.3333, 0.6667, 0.407], ["N", 0.3333, 0.1667, 0.407], ["N", 0.5, 0.5, 0.407], ["N", 0.6667, 0.8333, 0.407], ["N", 0.5, 0.0, 0.407], ["N", 0.6667, 0.3333, 0.407], ["N", 0.8333, 0.6667, 0.407], ["N", 0.8333, 0.1667, 0.407], ["Ga", 0.0, 0.5, 0.3664], ["Ga", 0.1667, 0.8333, 0.3664], ["Ga", 0.0, 0.0, 0.3664], ["Ga", 0.1667, 0.3333, 0.3664], ["Ga", 0.3333, 0.6667, 0.3664], ["Ga", 0.3333, 0.1667, 0.3664], ["Ga", 0.5, 0.5, 0.3664], ["Ga", 0.6667, 0.8333, 0.3664], ["Ga", 0.5, 0.0, 0.3664], ["Ga", 0.6667, 0.3333, 0.3664], ["Ga", 0.8333, 0.6667, 0.3664], ["Ga", 0.8333, 0.1667, 0.3664], ["N", 0.1667, 0.6667, 0.3532], ["N", 0.3333, 1.0, 0.3532], ["N", 0.1667, 0.1667, 0.3532], ["N", 0.3333, 0.5, 0.3532], ["N", 0.5, 0.8333, 0.3532], ["N", 0.5, 0.3333, 0.3532], ["N", 0.6667, 0.6667, 0.3532], ["N", 0.8333, 1.0, 0.3532], ["N", 0.6667, 0.1667, 0.3532], ["N", 0.8333, 0.5, 0.3532], ["N", 0.0, 0.8333, 0.3532], ["N", 1.0, 0.3333, 0.3532], ["H", 0.3333, 1.0, 0.332], ["H", 0.1667, 0.1667, 0.332], ["H", 0.3333, 0.5, 0.332], ["H", 0.5, 0.8333, 0.332], ["H", 0.6667, 0.6667, 0.332], ["H", 0.6667, 0.1667, 0.332], ["H", 0.8333, 0.5, 0.332], ["H", 0.0, 0.8333, 0.332], ["H", 1.0, 0.3333, 0.332], ["Ga", 0.006, 0.5023, 0.002], ["Ga", 0.1618, 0.8307, 0.0023], ["Ga", 0.9913, 0.9926, 0.9991], ["Ga", 0.1736, 0.3323, 0.9966], ["Ga", 0.3268, 0.6641, 0.0009], ["Ga", 0.3283, 0.1529, 0.9994], ["Ga", 0.4954, 0.4951, 0.0025], ["Ga", 0.6651, 0.829, 0.0026], ["Ga", 0.5009, 0.0009, 0.005], ["Ga", 0.6681, 0.3279, 0.0037], ["Ga", 0.8258, 0.66, 0.0017], ["Ga", 0.8317, 0.1614, 0.0017], ["N", 0.1645, 0.6671, 0.0152], ["N", 0.3307, 0.993, 0.0154], ["N", 0.1638, 0.1611, 0.0113], ["N", 0.3297, 0.498, 0.0133], ["N", 0.497, 0.8296, 0.0129], ["N", 0.4968, 0.3248, 0.0121], ["N", 0.6616, 0.6599, 0.0144], ["N", 0.831, 0.9974, 0.0146], ["N", 0.6697, 0.1649, 0.0161], ["N", 0.8353, 0.4972, 0.0136], ["N", 0.9912, 0.8275, 0.0135], ["N", 0.0041, 0.3312, 0.0106], ["Ga", 0.1669, 0.6674, 0.0551], ["Ga", 0.3325, 0.9994, 0.0553], ["Ga", 0.1661, 0.1661, 0.0529], ["Ga", 0.3319, 0.4993, 0.054], ["Ga", 0.4994, 0.8321, 0.0544], ["Ga", 0.4987, 0.3315, 0.054], ["Ga", 0.6663, 0.6658, 0.0549], ["Ga", 0.8339, 0.9999, 0.0546], ["Ga", 0.6678, 0.1666, 0.0558], ["Ga", 0.8344, 0.5004, 0.0547], ["Ga", 0.9989, 0.8333, 0.0542], ["Ga", 0.0015, 0.3329, 0.0534], ["N", 0.0, 0.5, 0.0671], ["N", 0.1667, 0.8333, 0.0671], ["N", 0.0, 0.0, 0.0671], ["N", 0.1667, 0.3333, 0.0671], ["N", 0.3333, 0.6667, 0.0671], ["N", 0.3333, 0.1667, 0.0671], ["N", 0.5, 0.5, 0.0671], ["N", 0.6667, 0.8333, 0.0671], ["N", 0.5, 0.0, 0.0671], ["N", 0.6667, 0.3333, 0.0671], ["N", 0.8333, 0.6667, 0.0671], ["N", 0.8333, 0.1667, 0.0671], ["Ga", 0.0, 0.5, 0.1077], ["Ga", 0.1667, 0.8333, 0.1077], ["Ga", 0.0, 0.0, 0.1077], ["Ga", 0.1667, 0.3333, 0.1077], ["Ga", 0.3333, 0.6667, 0.1077], ["Ga", 0.3333, 0.1667, 0.1077], ["Ga", 0.5, 0.5, 0.1077], ["Ga", 0.6667, 0.8333, 0.1077], ["Ga", 0.5, 0.0, 0.1077], ["Ga", 0.6667, 0.3333, 0.1077], ["Ga", 0.8333, 0.6667, 0.1077], ["Ga", 0.8333, 0.1667, 0.1077], ["N", 0.1667, 0.6667, 0.121], ["N", 0.3333, 1.0, 0.121], ["N", 0.1667, 0.1667, 0.121], ["N", 0.3333, 0.5, 0.121], ["N", 0.5, 0.8333, 0.121], ["N", 0.5, 0.3333, 0.121], ["N", 0.6667, 0.6667, 0.121], ["N", 0.8333, 1.0, 0.121], ["N", 0.6667, 0.1667, 0.121], ["N", 0.8333, 0.5, 0.121], ["N", 0.0, 0.8333, 0.121], ["N", 1.0, 0.3333, 0.121], ["Ga", 0.1667, 0.6667, 0.1616], ["Ga", 0.3333, 1.0, 0.1616], ["Ga", 0.1667, 0.1667, 0.1616], ["Ga", 0.3333, 0.5, 0.1616], ["Ga", 0.5, 0.8333, 0.1616], ["Ga", 0.5, 0.3333, 0.1616], ["Ga", 0.6667, 0.6667, 0.1616], ["Ga", 0.8333, 1.0, 0.1616], ["Ga", 0.6667, 0.1667, 0.1616], ["Ga", 0.8333, 0.5, 0.1616], ["Ga", 0.0, 0.8333, 0.1616], ["Ga", 1.0, 0.3333, 0.1616], ["N", 0.0, 0.5, 0.1749], ["N", 0.1667, 0.8333, 0.1749], ["N", 0.0, 0.0, 0.1749], ["N", 0.1667, 0.3333, 0.1749], ["N", 0.3333, 0.6667, 0.1749], ["N", 0.3333, 0.1667, 0.1749], ["N", 0.5, 0.5, 0.1749], ["N", 0.6667, 0.8333, 0.1749], ["N", 0.5, 0.0, 0.1749], ["N", 0.6667, 0.3333, 0.1749], ["N", 0.8333, 0.6667, 0.1749], ["N", 0.8333, 0.1667, 0.1749], ["Ga", 0.0, 0.5, 0.2155], ["Ga", 0.1667, 0.8333, 0.2155], ["Ga", 0.0, 0.0, 0.2155], ["Ga", 0.1667, 0.3333, 0.2155], ["Ga", 0.3333, 0.6667, 0.2155], ["Ga", 0.3333, 0.1667, 0.2155], ["Ga", 0.5, 0.5, 0.2155], ["Ga", 0.6667, 0.8333, 0.2155], ["Ga", 0.5, 0.0, 0.2155], ["Ga", 0.6667, 0.3333, 0.2155], ["Ga", 0.8333, 0.6667, 0.2155], ["Ga", 0.8333, 0.1667, 0.2155], ["N", 0.1667, 0.6667, 0.2287], ["N", 0.3333, 1.0, 0.2287], ["N", 0.1667, 0.1667, 0.2287], ["N", 0.3333, 0.5, 0.2287], ["N", 0.5, 0.8333, 0.2287], ["N", 0.5, 0.3333, 0.2287], ["N", 0.6667, 0.6667, 0.2287], ["N", 0.8333, 1.0, 0.2287], ["N", 0.6667, 0.1667, 0.2287], ["N", 0.8333, 0.5, 0.2287], ["N", 0.0, 0.8333, 0.2287], ["N", 1.0, 0.3333, 0.2287], ["H", 0.3333, 1.0, 0.2499], ["H", 0.1667, 0.1667, 0.2499], ["H", 0.3333, 0.5, 0.2499], ["H", 0.5, 0.8333, 0.2499], ["H", 0.6667, 0.6667, 0.2499], ["H", 0.6667, 0.1667, 0.2499], ["H", 0.8333, 0.5, 0.2499], ["H", 0.0, 0.8333, 0.2499], ["H", 1.0, 0.3333, 0.2499], ["O", 0.7125, 0.9564, 0.7285], ["B", 0.9706, 0.1563, 0.6276], ["B", 0.1927, 0.5321, 0.8041], ["B", 0.375, 0.3581, 0.6282], ["O", 0.792, 0.2423, 0.7587], ["O", 0.8509, 0.9302, 0.6838], ["O", 0.7683, 0.5878, 0.9633], ["B", 0.4635, 0.1713, 0.7386], ["B", 0.5546, 0.9106, 0.6372], ["O", 0.674, 0.5108, 0.7037], ["O", 0.9893, 0.9793, 0.8619], ["O", 0.4331, 0.6856, 0.9101], ["O", 0.2023, 0.8754, 0.6183], ["O", 0.0569, 0.6364, 0.6527], ["B", 0.5429, 0.036, 0.9141], ["B", 0.3555, 0.3892, 0.9472], ["B", 0.0966, 0.355, 0.7177], ["N", 0.9437, 0.9762, 0.9605], ["O", 0.134, 0.8408, 0.9645], ["B", 0.4479, 0.7098, 0.8083], ["Ti", 0.8384, 0.4887, 0.9474], ["O", 0.8363, 0.1368, 0.8851], ["B", 0.0039, 0.9642, 0.6392], ["O", 0.3128, 0.231, 0.6172], ["O", 0.1177, 0.1881, 0.7886], ["O", 0.782, 0.1383, 0.9635], ["N", 0.3165, 0.0876, 0.962], ["O", 0.687, 0.8283, 0.8673], ["B", 0.3495, 0.4481, 0.7208], ["B", 0.7464, 0.1588, 0.7821], ["O", 0.4313, 0.3769, 0.872], ["B", 0.0265, 0.1367, 0.7706], ["Ti", 0.1459, 0.823, 0.6521], ["B", 0.671, 0.7085, 0.8531], ["O", 0.6601, 0.6688, 0.9127], ["B", 0.0978, 0.2858, 0.9378], ["B", 0.2275, 0.5344, 0.6868], ["O", 0.6224, 0.8377, 0.6267], ["N", 0.6181, 0.0354, 0.7852], ["O", 0.7142, 0.6771, 0.6674], ["O", 0.0275, 0.5524, 0.9618], ["O", 0.2828, 0.1623, 0.8922], ["O", 0.1042, 0.7089, 0.7141], ["O", 0.5957, 0.5554, 0.7606], ["B", 0.6337, 0.9683, 0.808], ["N", 0.8437, 0.1812, 0.8065], ["O", 0.0438, 0.1525, 0.9239], ["B", 0.8005, 0.9124, 0.952], ["O", 0.5207, 0.6973, 0.6919], ["N", 0.5397, 0.0097, 0.6209], ["O", 0.7938, 0.8292, 0.7566], ["B", 0.1799, 0.3746, 0.6508], ["Ti", 0.8143, 0.1583, 0.7282], ["B", 0.895, 0.7412, 0.8269], ["B", 0.9434, 0.8811, 0.6856], ["O", 0.5916, 0.2541, 0.6158], ["O", 0.0057, 0.3301, 0.9317], ["B", 0.1657, 0.634, 0.9502], ["O", 0.0631, 0.4212, 0.8113], ["O", 0.4254, 0.0654, 0.7206], ["B", 0.4264, 0.4881, 0.8618], ["O", 0.2738, 0.6916, 0.8676], ["Ti", 0.3308, 0.7613, 0.9013], ["O", 0.5332, 0.9351, 0.8973], ["B", 0.4838, 0.574, 0.7659], ["O", 0.1034, 0.3926, 0.7451], ["O", 0.7166, 0.315, 0.964], ["O", 0.2831, 0.6652, 0.964], ["N", 0.1551, 0.485, 0.6609], ["O", 0.1586, 0.928, 0.879], ["O", 0.7352, 0.4613, 0.9176], ["B", 0.644, 0.4983, 0.6301], ["O", 0.5351, 0.08, 0.9668], ["O", 0.4317, 0.3991, 0.7111], ["N", 0.5234, 0.8851, 0.6675], ["O", 0.5641, 0.3064, 0.7316], ["O", 0.4944, 0.6605, 0.7872], ["O", 0.5422, 0.5962, 0.8498], ["B", 0.0889, 0.5374, 0.6428], ["N", 0.7758, 0.0597, 0.8218], ["N", 0.4145, 0.3751, 0.9216], ["N", 0.0241, 0.8982, 0.6602], ["O", 0.2179, 0.5715, 0.7769], ["B", 0.1873, 0.9636, 0.9513], ["O", 0.973, 0.267, 0.7063], ["O", 0.0271, 0.8109, 0.8383], ["B", 0.8069, 0.9497, 0.7456], ["O", 0.7642, 0.5833, 0.6175], ["Ti", 0.5152, 0.0507, 0.6892], ["O", 0.786, 0.7094, 0.8446], ["B", 0.5568, 0.4066, 0.7169], ["O", 0.0125, 0.2299, 0.8412], ["B", 0.4349, 0.2249, 0.7864], ["B", 0.058, 0.9055, 0.8593], ["B", 0.2264, 0.491, 0.7568], ["B", 0.4206, 0.0674, 0.9513], ["O", 0.4173, 0.0172, 0.9242], ["B", 0.6726, 0.5438, 0.6767], ["B", 0.0386, 0.0339, 0.9371], ["O", 0.2678, 0.8813, 0.682], ["Ti", 0.8567, 0.1513, 0.9204], ["B", 0.5494, 0.1386, 0.6319], ["N", 0.9744, 0.0265, 0.6194], ["N", 0.3091, 0.6187, 0.8217], ["Ti", 0.6073, 0.5144, 0.9317], ["O", 0.1733, 0.6756, 0.9231], ["N", 0.2318, 0.426, 0.7029], ["O", 0.5392, 0.8377, 0.8194], ["N", 0.3596, 0.5067, 0.7481], ["B", 0.9832, 0.2846, 0.8183], ["O", 0.8727, 0.1815, 0.6181], ["O", 0.318, 0.4146, 0.645], ["B", 0.9956, 0.7306, 0.7218], ["O", 0.9648, 0.8231, 0.7081], ["Ti", 0.6734, 0.8157, 0.6705], ["O", 0.6671, 0.1468, 0.9246], ["O", 0.6313, 0.4454, 0.6564], ["N", 0.2973, 0.6865, 0.6938], ["O", 0.3986, 0.1456, 0.7642], ["O", 0.5122, 0.4655, 0.6179], ["O", 0.0793, 0.2432, 0.6441], ["B", 0.296, 0.6021, 0.8513], ["B", 0.1914, 0.0293, 0.8992], ["N", 0.9244, 0.084, 0.7513], ["O", 0.8698, 0.7034, 0.8002], ["Ti", 0.6221, 0.8059, 0.9029], ["Ti", 0.7865, 0.6733, 0.7661], ["O", 0.914, 0.6603, 0.7434], ["O", 0.4675, 0.2973, 0.8072], ["O", 0.0643, 0.4924, 0.6163], ["O", 0.7776, 0.9478, 0.9244], ["Ti", 0.8854, 0.0626, 0.8542], ["B", 0.3693, 0.3018, 0.8955], ["B", 0.4412, 0.7557, 0.6845], ["N", 0.1229, 0.9833, 0.9264], ["B", 0.6785, 0.1708, 0.9557], ["O", 0.5078, 0.14, 0.6586], ["O", 0.681, 0.8242, 0.9649], ["N", 0.2145, 0.341, 0.9565], ["B", 0.2206, 0.7595, 0.6977], ["O", 0.4747, 0.4805, 0.9637], ["O", 0.3079, 0.4974, 0.8644], ["O", 0.6871, 0.1459, 0.7]]}, "structure_after_r2scan": {"lattice_angstrom": [[9.567, 5.524, 0.0], [-9.567, 5.524, 0.0], [0.0, 0.0, 48.217]], "sites_fractional": [["Ga", 0.0041, 0.5016, 0.5826], ["Ga", 0.1752, 0.8421, 0.5805], ["Ga", 0.993, 0.9978, 0.5812], ["Ga", 0.1645, 0.3323, 0.5764], ["Ga", 0.333, 0.6704, 0.582], ["Ga", 0.339, 0.1765, 0.5821], ["Ga", 0.508, 0.5024, 0.579], ["Ga", 0.6607, 0.8375, 0.5839], ["Ga", 0.5072, 0.0045, 0.5833], ["Ga", 0.6653, 0.3267, 0.5815], ["Ga", 0.8283, 0.6637, 0.5824], ["Ga", 0.8326, 0.166, 0.5812], ["N", 0.1668, 0.6704, 0.5684], ["N", 0.3423, 0.0116, 0.5687], ["N", 0.1644, 0.1642, 0.5684], ["N", 0.3356, 0.5002, 0.5697], ["N", 0.4968, 0.8346, 0.5681], ["N", 0.5051, 0.3366, 0.5669], ["N", 0.6674, 0.6746, 0.5686], ["N", 0.828, 0.9971, 0.568], ["N", 0.6713, 0.1669, 0.5671], ["N", 0.8344, 0.4986, 0.57], ["N", 0.9991, 0.8322, 0.5701], ["N", 0.0002, 0.3348, 0.5674], ["Ga", 0.1666, 0.6671, 0.5279], ["Ga", 0.3361, 0.0024, 0.5283], ["Ga", 0.1667, 0.1651, 0.5275], ["Ga", 0.3346, 0.5013, 0.5275], ["Ga", 0.5003, 0.8345, 0.5281], ["Ga", 0.5007, 0.3328, 0.5273], ["Ga", 0.6675, 0.6694, 0.5281], ["Ga", 0.8316, 0.9992, 0.5281], ["Ga", 0.667, 0.1663, 0.5277], ["Ga", 0.8334, 0.4993, 0.5288], ["Ga", 0.9995, 0.8328, 0.5285], ["Ga", 0.9982, 0.3332, 0.5272], ["N", 0.0, 0.5, 0.5148], ["N", 0.1667, 0.8333, 0.5148], ["N", 0.0, 0.0, 0.5148], ["N", 0.1667, 0.3333, 0.5148], ["N", 0.3333, 0.6667, 0.5148], ["N", 0.3333, 0.1667, 0.5148], ["N", 0.5, 0.5, 0.5148], ["N", 0.6667, 0.8333, 0.5148], ["N", 0.5, 0.0, 0.5148], ["N", 0.6667, 0.3333, 0.5148], ["N", 0.8333, 0.6667, 0.5148], ["N", 0.8333, 0.1667, 0.5148], ["Ga", 0.0, 0.5, 0.4742], ["Ga", 0.1667, 0.8333, 0.4742], ["Ga", 0.0, 0.0, 0.4742], ["Ga", 0.1667, 0.3333, 0.4742], ["Ga", 0.3333, 0.6667, 0.4742], ["Ga", 0.3333, 0.1667, 0.4742], ["Ga", 0.5, 0.5, 0.4742], ["Ga", 0.6667, 0.8333, 0.4742], ["Ga", 0.5, 0.0, 0.4742], ["Ga", 0.6667, 0.3333, 0.4742], ["Ga", 0.8333, 0.6667, 0.4742], ["Ga", 0.8333, 0.1667, 0.4742], ["N", 0.1667, 0.6667, 0.4609], ["N", 0.3333, 1.0, 0.4609], ["N", 0.1667, 0.1667, 0.4609], ["N", 0.3333, 0.5, 0.4609], ["N", 0.5, 0.8333, 0.4609], ["N", 0.5, 0.3333, 0.4609], ["N", 0.6667, 0.6667, 0.4609], ["N", 0.8333, 1.0, 0.4609], ["N", 0.6667, 0.1667, 0.4609], ["N", 0.8333, 0.5, 0.4609], ["N", 0.0, 0.8333, 0.4609], ["N", 1.0, 0.3333, 0.4609], ["Ga", 0.1667, 0.6667, 0.4203], ["Ga", 0.3333, 1.0, 0.4203], ["Ga", 0.1667, 0.1667, 0.4203], ["Ga", 0.3333, 0.5, 0.4203], ["Ga", 0.5, 0.8333, 0.4203], ["Ga", 0.5, 0.3333, 0.4203], ["Ga", 0.6667, 0.6667, 0.4203], ["Ga", 0.8333, 1.0, 0.4203], ["Ga", 0.6667, 0.1667, 0.4203], ["Ga", 0.8333, 0.5, 0.4203], ["Ga", 0.0, 0.8333, 0.4203], ["Ga", 1.0, 0.3333, 0.4203], ["N", 0.0, 0.5, 0.407], ["N", 0.1667, 0.8333, 0.407], ["N", 0.0, 0.0, 0.407], ["N", 0.1667, 0.3333, 0.407], ["N", 0.3333, 0.6667, 0.407], ["N", 0.3333, 0.1667, 0.407], ["N", 0.5, 0.5, 0.407], ["N", 0.6667, 0.8333, 0.407], ["N", 0.5, 0.0, 0.407], ["N", 0.6667, 0.3333, 0.407], ["N", 0.8333, 0.6667, 0.407], ["N", 0.8333, 0.1667, 0.407], ["Ga", 0.0, 0.5, 0.3664], ["Ga", 0.1667, 0.8333, 0.3664], ["Ga", 0.0, 0.0, 0.3664], ["Ga", 0.1667, 0.3333, 0.3664], ["Ga", 0.3333, 0.6667, 0.3664], ["Ga", 0.3333, 0.1667, 0.3664], ["Ga", 0.5, 0.5, 0.3664], ["Ga", 0.6667, 0.8333, 0.3664], ["Ga", 0.5, 0.0, 0.3664], ["Ga", 0.6667, 0.3333, 0.3664], ["Ga", 0.8333, 0.6667, 0.3664], ["Ga", 0.8333, 0.1667, 0.3664], ["N", 0.1667, 0.6667, 0.3532], ["N", 0.3333, 1.0, 0.3532], ["N", 0.1667, 0.1667, 0.3532], ["N", 0.3333, 0.5, 0.3532], ["N", 0.5, 0.8333, 0.3532], ["N", 0.5, 0.3333, 0.3532], ["N", 0.6667, 0.6667, 0.3532], ["N", 0.8333, 1.0, 0.3532], ["N", 0.6667, 0.1667, 0.3532], ["N", 0.8333, 0.5, 0.3532], ["N", 0.0, 0.8333, 0.3532], ["N", 1.0, 0.3333, 0.3532], ["H", 0.3333, 1.0, 0.332], ["H", 0.1667, 0.1667, 0.332], ["H", 0.3333, 0.5, 0.332], ["H", 0.5, 0.8333, 0.332], ["H", 0.6667, 0.6667, 0.332], ["H", 0.6667, 0.1667, 0.332], ["H", 0.8333, 0.5, 0.332], ["H", 0.0, 0.8333, 0.332], ["H", 1.0, 0.3333, 0.332], ["Ga", 0.0078, 0.507, 0.0008], ["Ga", 0.1618, 0.8345, 0.0009], ["Ga", 0.9925, 0.9968, 0.9976], ["Ga", 0.1745, 0.3366, 0.9962], ["Ga", 0.3288, 0.6686, 0.0003], ["Ga", 0.3318, 0.1574, 0.999], ["Ga", 0.4971, 0.4995, 0.0019], ["Ga", 0.6688, 0.8337, 0.0016], ["Ga", 0.5029, 0.0042, 0.0041], ["Ga", 0.6711, 0.3323, 0.0019], ["Ga", 0.8258, 0.6611, 0.9999], ["Ga", 0.8326, 0.165, 0.0009], ["N", 0.1659, 0.6717, 0.0148], ["N", 0.3321, 0.9952, 0.015], ["N", 0.1662, 0.1645, 0.011], ["N", 0.3309, 0.502, 0.0134], ["N", 0.5, 0.8335, 0.0127], ["N", 0.4995, 0.329, 0.0121], ["N", 0.6638, 0.6637, 0.0141], ["N", 0.8338, 0.0018, 0.0144], ["N", 0.6704, 0.1685, 0.0158], ["N", 0.837, 0.5002, 0.0135], ["N", 0.991, 0.8302, 0.0129], ["N", 0.0051, 0.3353, 0.0107], ["Ga", 0.1667, 0.6679, 0.0546], ["Ga", 0.3324, 0.9993, 0.0548], ["Ga", 0.166, 0.1662, 0.0525], ["Ga", 0.3319, 0.4998, 0.0537], ["Ga", 0.4998, 0.8327, 0.054], ["Ga", 0.4993, 0.3319, 0.0536], ["Ga", 0.6668, 0.6664, 0.0543], ["Ga", 0.8343, 0.0006, 0.0542], ["Ga", 0.6679, 0.1673, 0.0553], ["Ga", 0.8345, 0.5007, 0.0541], ["Ga", 0.9983, 0.8333, 0.0534], ["Ga", 0.0016, 0.3337, 0.0529], ["N", 0.0, 0.5, 0.0671], ["N", 0.1667, 0.8333, 0.0671], ["N", 0.0, 0.0, 0.0671], ["N", 0.1667, 0.3333, 0.0671], ["N", 0.3333, 0.6667, 0.0671], ["N", 0.3333, 0.1667, 0.0671], ["N", 0.5, 0.5, 0.0671], ["N", 0.6667, 0.8333, 0.0671], ["N", 0.5, 0.0, 0.0671], ["N", 0.6667, 0.3333, 0.0671], ["N", 0.8333, 0.6667, 0.0671], ["N", 0.8333, 0.1667, 0.0671], ["Ga", 0.0, 0.5, 0.1077], ["Ga", 0.1667, 0.8333, 0.1077], ["Ga", 0.0, 0.0, 0.1077], ["Ga", 0.1667, 0.3333, 0.1077], ["Ga", 0.3333, 0.6667, 0.1077], ["Ga", 0.3333, 0.1667, 0.1077], ["Ga", 0.5, 0.5, 0.1077], ["Ga", 0.6667, 0.8333, 0.1077], ["Ga", 0.5, 0.0, 0.1077], ["Ga", 0.6667, 0.3333, 0.1077], ["Ga", 0.8333, 0.6667, 0.1077], ["Ga", 0.8333, 0.1667, 0.1077], ["N", 0.1667, 0.6667, 0.121], ["N", 0.3333, 1.0, 0.121], ["N", 0.1667, 0.1667, 0.121], ["N", 0.3333, 0.5, 0.121], ["N", 0.5, 0.8333, 0.121], ["N", 0.5, 0.3333, 0.121], ["N", 0.6667, 0.6667, 0.121], ["N", 0.8333, 1.0, 0.121], ["N", 0.6667, 0.1667, 0.121], ["N", 0.8333, 0.5, 0.121], ["N", 0.0, 0.8333, 0.121], ["N", 1.0, 0.3333, 0.121], ["Ga", 0.1667, 0.6667, 0.1616], ["Ga", 0.3333, 1.0, 0.1616], ["Ga", 0.1667, 0.1667, 0.1616], ["Ga", 0.3333, 0.5, 0.1616], ["Ga", 0.5, 0.8333, 0.1616], ["Ga", 0.5, 0.3333, 0.1616], ["Ga", 0.6667, 0.6667, 0.1616], ["Ga", 0.8333, 1.0, 0.1616], ["Ga", 0.6667, 0.1667, 0.1616], ["Ga", 0.8333, 0.5, 0.1616], ["Ga", 0.0, 0.8333, 0.1616], ["Ga", 1.0, 0.3333, 0.1616], ["N", 0.0, 0.5, 0.1749], ["N", 0.1667, 0.8333, 0.1749], ["N", 0.0, 0.0, 0.1749], ["N", 0.1667, 0.3333, 0.1749], ["N", 0.3333, 0.6667, 0.1749], ["N", 0.3333, 0.1667, 0.1749], ["N", 0.5, 0.5, 0.1749], ["N", 0.6667, 0.8333, 0.1749], ["N", 0.5, 0.0, 0.1749], ["N", 0.6667, 0.3333, 0.1749], ["N", 0.8333, 0.6667, 0.1749], ["N", 0.8333, 0.1667, 0.1749], ["Ga", 0.0, 0.5, 0.2155], ["Ga", 0.1667, 0.8333, 0.2155], ["Ga", 0.0, 0.0, 0.2155], ["Ga", 0.1667, 0.3333, 0.2155], ["Ga", 0.3333, 0.6667, 0.2155], ["Ga", 0.3333, 0.1667, 0.2155], ["Ga", 0.5, 0.5, 0.2155], ["Ga", 0.6667, 0.8333, 0.2155], ["Ga", 0.5, 0.0, 0.2155], ["Ga", 0.6667, 0.3333, 0.2155], ["Ga", 0.8333, 0.6667, 0.2155], ["Ga", 0.8333, 0.1667, 0.2155], ["N", 0.1667, 0.6667, 0.2287], ["N", 0.3333, 1.0, 0.2287], ["N", 0.1667, 0.1667, 0.2287], ["N", 0.3333, 0.5, 0.2287], ["N", 0.5, 0.8333, 0.2287], ["N", 0.5, 0.3333, 0.2287], ["N", 0.6667, 0.6667, 0.2287], ["N", 0.8333, 1.0, 0.2287], ["N", 0.6667, 0.1667, 0.2287], ["N", 0.8333, 0.5, 0.2287], ["N", 0.0, 0.8333, 0.2287], ["N", 1.0, 0.3333, 0.2287], ["H", 0.3333, 1.0, 0.2499], ["H", 0.1667, 0.1667, 0.2499], ["H", 0.3333, 0.5, 0.2499], ["H", 0.5, 0.8333, 0.2499], ["H", 0.6667, 0.6667, 0.2499], ["H", 0.6667, 0.1667, 0.2499], ["H", 0.8333, 0.5, 0.2499], ["H", 0.0, 0.8333, 0.2499], ["H", 1.0, 0.3333, 0.2499], ["O", 0.7336, 0.9248, 0.7247], ["B", 0.9761, 0.1558, 0.6266], ["B", 0.2242, 0.5536, 0.8018], ["B", 0.3964, 0.3663, 0.629], ["O", 0.8283, 0.2618, 0.7559], ["O", 0.916, 0.9856, 0.6834], ["O", 0.7699, 0.5891, 0.9629], ["B", 0.4999, 0.1962, 0.7365], ["B", 0.5785, 0.9211, 0.6353], ["O", 0.7152, 0.5494, 0.7067], ["O", 0.0178, 0.0088, 0.8598], ["O", 0.4357, 0.699, 0.9096], ["O", 0.2209, 0.8854, 0.6171], ["O", 0.0914, 0.6523, 0.6527], ["B", 0.546, 0.0446, 0.9128], ["B", 0.3567, 0.3999, 0.9472], ["B", 0.1327, 0.3723, 0.7187], ["N", 0.9497, 0.9921, 0.959], ["O", 0.1326, 0.8554, 0.9636], ["B", 0.4815, 0.7242, 0.8068], ["Ti", 0.8461, 0.4934, 0.9447], ["O", 0.8508, 0.1635, 0.8833], ["B", 0.0092, 0.9615, 0.6393], ["O", 0.3373, 0.2398, 0.6176], ["O", 0.145, 0.1659, 0.7832], ["O", 0.784, 0.1432, 0.9634], ["N", 0.3248, 0.0957, 0.9616], ["O", 0.7404, 0.8801, 0.8666], ["B", 0.387, 0.4677, 0.72], ["B", 0.784, 0.1734, 0.7794], ["O", 0.4597, 0.4103, 0.8735], ["B", 0.0503, 0.1289, 0.7663], ["Ti", 0.1761, 0.8388, 0.6516], ["B", 0.6969, 0.7555, 0.8527], ["O", 0.6713, 0.6885, 0.9145], ["B", 0.098, 0.2989, 0.9374], ["B", 0.2554, 0.5424, 0.6849], ["O", 0.6215, 0.8398, 0.6214], ["N", 0.6661, 0.0395, 0.7796], ["O", 0.7998, 0.7532, 0.6786], ["O", 0.0354, 0.5655, 0.9618], ["O", 0.3032, 0.182, 0.8898], ["O", 0.1454, 0.7273, 0.7112], ["O", 0.6324, 0.5615, 0.7612], ["B", 0.6737, 0.9815, 0.8047], ["N", 0.8733, 0.2083, 0.8045], ["O", 0.0489, 0.1694, 0.9225], ["B", 0.8051, 0.9265, 0.9504], ["O", 0.5553, 0.7053, 0.688], ["N", 0.5535, 0.0228, 0.6213], ["O", 0.8288, 0.8316, 0.7569], ["B", 0.1957, 0.3778, 0.6491], ["Ti", 0.8519, 0.1746, 0.7273], ["B", 0.8971, 0.7467, 0.8257], ["B", 0.9549, 0.8759, 0.6842], ["O", 0.625, 0.2764, 0.6176], ["O", 0.0058, 0.3431, 0.932], ["B", 0.1726, 0.6467, 0.9497], ["O", 0.0928, 0.4471, 0.8085], ["O", 0.4631, 0.0823, 0.7208], ["B", 0.4491, 0.5213, 0.8653], ["O", 0.2857, 0.7051, 0.8653], ["Ti", 0.3354, 0.7729, 0.8995], ["O", 0.5363, 0.9464, 0.8953], ["B", 0.5208, 0.5822, 0.7662], ["O", 0.1436, 0.3896, 0.7469], ["O", 0.718, 0.3192, 0.9636], ["O", 0.2909, 0.6822, 0.9639], ["N", 0.1692, 0.4838, 0.6604], ["O", 0.1686, 0.9415, 0.8793], ["O", 0.7335, 0.4709, 0.9165], ["B", 0.6615, 0.5523, 0.6326], ["O", 0.5378, 0.0806, 0.9662], ["O", 0.4685, 0.4192, 0.7096], ["N", 0.5635, 0.9018, 0.6668], ["O", 0.6043, 0.3257, 0.7277], ["O", 0.5286, 0.6668, 0.7875], ["O", 0.5645, 0.6575, 0.8627], ["B", 0.1021, 0.54, 0.6433], ["N", 0.8068, 0.0808, 0.8206], ["N", 0.4151, 0.3873, 0.9219], ["N", 0.0406, 0.893, 0.6578], ["O", 0.2556, 0.5898, 0.7745], ["B", 0.1931, 0.9782, 0.9502], ["O", 0.004, 0.2985, 0.7071], ["O", 0.0133, 0.804, 0.8426], ["B", 0.836, 0.9429, 0.7439], ["O", 0.7807, 0.6336, 0.6192], ["Ti", 0.5396, 0.0578, 0.6886], ["O", 0.7687, 0.7242, 0.835], ["B", 0.595, 0.4321, 0.716], ["O", 0.0406, 0.2619, 0.84], ["B", 0.4455, 0.2653, 0.7822], ["B", 0.0654, 0.9178, 0.8598], ["B", 0.2659, 0.5014, 0.7567], ["B", 0.426, 0.0729, 0.9506], ["O", 0.4203, 0.0244, 0.9235], ["B", 0.7213, 0.6095, 0.682], ["B", 0.046, 0.0525, 0.9357], ["O", 0.3133, 0.9017, 0.6802], ["Ti", 0.859, 0.1634, 0.9183], ["B", 0.5801, 0.1571, 0.6327], ["N", 0.974, 0.0228, 0.6199], ["N", 0.3402, 0.6402, 0.8198], ["Ti", 0.6146, 0.5285, 0.9317], ["O", 0.1797, 0.6875, 0.9227], ["N", 0.2645, 0.4451, 0.7033], ["O", 0.5759, 0.8536, 0.8171], ["N", 0.3993, 0.5206, 0.7477], ["B", 0.0071, 0.3112, 0.8166], ["O", 0.8736, 0.1775, 0.6183], ["O", 0.3353, 0.4147, 0.6467], ["B", 0.0396, 0.7541, 0.7198], ["O", 0.0143, 0.8515, 0.7076], ["Ti", 0.7249, 0.887, 0.6875], ["O", 0.6689, 0.154, 0.9241], ["O", 0.6496, 0.5257, 0.6601], ["N", 0.3308, 0.6963, 0.6886], ["O", 0.431, 0.1831, 0.7613], ["O", 0.5296, 0.4787, 0.6181], ["O", 0.1006, 0.2554, 0.6375], ["B", 0.3163, 0.6211, 0.8491], ["B", 0.2074, 0.0508, 0.8979], ["N", 0.9436, 0.0828, 0.7473], ["O", 0.899, 0.6999, 0.7999], ["Ti", 0.627, 0.8121, 0.8993], ["Ti", 0.825, 0.6744, 0.7649], ["O", 0.959, 0.6785, 0.7417], ["O", 0.4638, 0.3418, 0.8019], ["O", 0.0586, 0.4875, 0.6174], ["O", 0.7779, 0.9602, 0.9233], ["Ti", 0.9106, 0.0925, 0.8528], ["B", 0.385, 0.3217, 0.8953], ["B", 0.476, 0.7606, 0.68], ["N", 0.1371, 0.0092, 0.9255], ["B", 0.6819, 0.176, 0.9553], ["O", 0.5533, 0.1669, 0.6604], ["O", 0.6898, 0.8349, 0.9644], ["N", 0.2143, 0.3509, 0.9565], ["B", 0.2607, 0.7738, 0.6946], ["O", 0.4758, 0.4887, 0.964], ["O", 0.3239, 0.5137, 0.8624], ["O", 0.7156, 0.1217, 0.6991]]}, "definitions": "The barrier for holes is the channel's valence edge less the insulator's, and that for electrons is the insulator's conduction edge less the channel's. By our own rule, the glass's valence edge passes over one filled level for every 20 anions, which in oxides usually puts it 0.2 to 0.7 eV under the highest, and with nitrogen can put it further. Its conduction edge passes over up to as many empty levels that are spread over fewer than ten atoms.", "run_times": ["r²SCAN and HSE06 on the channel's crystal (4 atoms): 11 s on 16 vCPUs (Intel Xeon).", "melt, quench and vibrations of the glass with PET-MAD, 6 runs (135 atoms): 2,912 to 3,465 s each on 4 vCPUs (AMD EPYC).", "r²SCAN relaxation of the glass in the DFT code, 6 runs (135 atoms): 243 to 1,146 s each on 16 vCPUs (AMD EPYC, Intel Xeon).", "levels of the glass in the DFT code, once with HSE06 and twice with dielectric-dependent PBE0, 6 runs (135 atoms): 278 to 754 s each on 16 vCPUs (AMD EPYC, Intel Xeon).", "melt and quench of the insulator on the channel with PET-MAD, 10 runs (311 atoms): 881 to 1,618 s each on 16 vCPUs (AMD EPYC, Intel Xeon).", "r²SCAN relaxation of the stack in the DFT code, 10 runs (401 atoms): 342 to 1,033 s each on 16 vCPUs (AMD EPYC, Intel Xeon)."]}